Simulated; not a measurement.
{"formula": "AuGaS2", "space_group": "Cc", "property": "lattice thermal conductivity", "of": {"temperature_K": 600}, "method": {"name": "the phonons' Boltzmann equation with three-phonon, four-phonon and isotope scattering, and wave-like tunnelling between branches, on forces from r²SCAN", "program": "The DFT code, phono3py 4.13 and FourPhonon 1.3, with our own scripts for the force constants", "known_error": "In our test of r²SCAN near 300 K on 7 crystals with such strongly damped phonons, it was typically a factor of 1.4 from the measured value, and mostly too low."}, "notes": ["The crystal is taken as perfectly ordered, and any mixing of its elements on one kind of site, as in a solid solution, would usually lower the conductivity, and greatly if their masses differ widely.", "The conductivity is a mean over directions, for the perfect lattice as it is at 0 K, whether or not that survives to this temperature.", "The force constants were fitted to the forces in 178 randomly displaced supercells, with Born charges found by perturbation theory with r²SCAN.", "The strongest bonds set the cubic forces' share, which says little of a loosely held atom.", "The carriers' medians are weighted by the heat that each mode carries, and that of the free path needn't be the product of the other two. These medians follow whichever modes still carry the heat, so more scattering can raise them.", "The carriers' speed along a direction is only its part that way, and the figures that name no direction are of the mean.", "Branches are counted from the lowest at each wavevector.", "The phonons' mesh has 1,386 wavevectors, and a listed mode's share of the heat is that of all its equivalent wavevectors together. The modes nearest Γ also stand for the longer waves that the mesh misses, so their shares, and those of the lowest frequencies, depend on the mesh. The four-phonon rates are sampled at random, so the lifetime and share of a mode that is scattered mostly that way can be far off.", "Tunnelling between branches is in the conductivity, and is left out of the shares of the heat and of the medians.", "Wavevectors q are in the reciprocal axes of the conventional cell.", "The values leave out spin–orbit coupling.", "The remaining notes are on the crystal's structure and ground state.", "The gap in r²SCAN is typically 20 to 30% too narrow, by our tests.", "With spin–orbit coupling a gap in r²SCAN is usually too narrow, so it needn't be nearer the real one than the gap without."], "caution": "Some of these results are doubtful; see the notes after them.", "values": {"conductivity_W_per_m_K": 1.3, "conductivity_by_axis_W_per_m_K": {"a": 1.7, "b": 0.87, "c": 0.97}, "principal_conductivities_W_per_m_K": [0.87, 0.95, 2.0], "isotopically_pure_conductivity_W_per_m_K": 1.3, "conductivity_in_100_nm_grains_W_per_m_K": 0.93, "conductivity_by_axis_within_one_100_nm_grain_W_per_m_K": {"a": 1.2, "b": 0.61, "c": 0.78}, "frequency_below_which_heat_is_carried_in_100_nm_grains_cm-1": {"50%": 33, "90%": 119}, "percent_of_heat_by_the_lowest_three_branches_in_100_nm_grains": 71, "lattice_thermal_diffusivity_mm2_per_s": 0.7, "isochoric_heat_capacity_MJ_per_m3_K": 1.84, "heat_carriers": {"median_free_path_nm": 30, "median_speed_km_per_s": 1.6, "median_lifetime_ps": 16, "percent_of_heat_capacity_that_carries_half_the_heat": 0.53}, "heat_carriers_along_the_best_direction": {"median_speed_km_per_s": 1.6, "median_lifetime_ps": 17, "percent_of_heat_capacity_that_carries_half_the_heat": 0.24}, "heat_carriers_along_the_worst_direction": {"median_speed_km_per_s": 1.2, "median_lifetime_ps": 19, "percent_of_heat_capacity_that_carries_half_the_heat": 0.22}, "frequency_below_which_heat_is_carried_cm-1": {"50%": 28, "90%": 95}, "percent_of_heat_by_frequency_cm-1": {"0 to 20": 33, "20 to 40": 39, "40 to 60": 8, "60 to 80": 5, "80 to 100": 5, "100 to 120": 3, "120 to 140": 3, "over 140": 3}, "percent_of_heat_by_branch": {"1": 27, "2": 23, "3": 30, "4": 0, "5": 1, "6": 1, "7 to 24": 19}, "modes_that_carry_the_most_heat": [{"branch": 3, "at": "q = (0, 0, 1/11)", "equivalent_wavevectors": 2, "frequency_cm-1": 17, "speed_km_per_s": 3.5, "lifetime_ps": 70, "percent_of_heat": 5.3}, {"branch": 3, "at": "q = (1/7, 1/9, 0)", "equivalent_wavevectors": 4, "frequency_cm-1": 31, "speed_km_per_s": 3.5, "lifetime_ps": 24, "percent_of_heat": 2.8}, {"branch": 3, "at": "q = (0, 1/9, 1/11)", "equivalent_wavevectors": 4, "frequency_cm-1": 22, "speed_km_per_s": 3.0, "lifetime_ps": 28, "percent_of_heat": 2.3}, {"branch": 3, "at": "q = (1/7, 0, 0)", "equivalent_wavevectors": 2, "frequency_cm-1": 29, "speed_km_per_s": 3.8, "lifetime_ps": 27, "percent_of_heat": 2.2}, {"branch": 1, "at": "q = (1/7, 0, 0)", "equivalent_wavevectors": 2, "frequency_cm-1": 10, "speed_km_per_s": 1.5, "lifetime_ps": 170, "percent_of_heat": 2.1}, {"branch": 1, "at": "q = (0, 1/9, 0)", "equivalent_wavevectors": 2, "frequency_cm-1": 7, "speed_km_per_s": 1.5, "lifetime_ps": 200, "percent_of_heat": 1.8}, {"branch": 2, "at": "q = (0, 1/9, 0)", "equivalent_wavevectors": 2, "frequency_cm-1": 9, "speed_km_per_s": 2.2, "lifetime_ps": 100, "percent_of_heat": 1.8}, {"branch": 1, "at": "q = (1/7, 1/9, 0)", "equivalent_wavevectors": 4, "frequency_cm-1": 12, "speed_km_per_s": 1.5, "lifetime_ps": 81, "percent_of_heat": 1.8}], "heat_capacity_weighted_anharmonic_linewidth_percent_of_frequency": 5.1, "that_linewidth_without_four_phonon_scattering_percent": 2.0, "cubic_forces_at_classical_thermal_displacements_percent_of_harmonic": 27, "four_phonon_percent_of_heat_carrying_phonons_scattering": 30, "tunnelling_percent_of_conductivity": 8}, "structure": {"cell": {"a": 8.648, "b": 8.611, "c": 6.265, "beta": 131.18}, "sites": [["Au", "4a", 0, 0.0125, 0], ["Ga", "4a", 0.0865, 0.3797, 0.4597], ["S", "4a", 0.1691, 0.38, 0.1793], ["S", "4a", 0.2568, 0.1706, 0.7707]], "relaxed_in": "r²SCAN", "starting_structure": "a calculated one from the Alexandria database"}, "ground_state": {"method": "r²SCAN", "program": "dft", "energy_above_hull_meV_per_atom": 34, "magnetic_order": "none"}, "notes_on_the_results": {"notes": ["The direction of the lowest principal value lies along b.", "The conductivity would be 72% higher without four-phonon scattering, and unchanged in the relaxation-time approximation. The rise without four-phonon scattering is more than those collisions' share suggests, partly since it rests on modes with little other scattering, which are sampled coarsely.", "Our own correction for the longest sound waves, which phono3py's mesh samples poorly, gives 13% of the conductivity.", "The grains' walls are taken to scatter every phonon. The conductivity in grains includes 0.10 W/(m K) of tunnelling, which was calculated again with the walls' scattering added to the modes' widths. The values by axis within one grain include tunnelling.", "Tunnelling isn't calculated again for the mean values without four-phonon scattering and with one isotope of each element, but is held at 0.10 W/(m K).", "By the fitted force constants, the lowest optical mode at Γ is 57 cm⁻¹, moving the atoms mostly along c, with 96% of its kinetic energy on Au; and the lowest mode of the waves that double the cell, at q = (1/2, 1/2, 1/2), is 34 cm⁻¹, moving the atoms mostly along b, with 74% of its kinetic energy on Au, 13% on S and 13% on Ga. Under 40 cm⁻¹ the fit can be off by tens of cm⁻¹, and can hide a weak instability. A mode can be low because its atoms are heavy, so these shares needn't show which atom is held most loosely.", "At 600 K its phonons are strongly damped. Heat then also shifts their frequencies, which is left out, and can change the value by a third or more.", "A separate calculation of its harmonic spectrum, by frozen waves, found no imaginary mode at its own wavevectors.", "The remaining notes are on the crystal's structure and ground state.", "Learned potentials relaxed some other structures of this formula and put them higher, and DFT didn't calculate them, so one may still be lower."]}, "run_times": {"this_property": ["Drawing of randomly displaced supercells: 2 s on 4 vCPUs (AMD EPYC).", "r²SCAN single point, 68 runs: from 5 s (40 atoms, 9 k-points) to 15 s (40 atoms, 16 k-points) on 16 vCPUs (AMD EPYC), summing to 11 min.", "r²SCAN single point, 114 runs: from 11 s (24 atoms, 9 k-points) to 30 s (32 atoms, 12 k-points) on 4 vCPUs (AMD EPYC), summing to 38 min.", "r²SCAN DFPT permittivity and Born charges with their ground state (8 atoms, 100 k-points, further k-points of its own for the field's response): 38 s on 16 vCPUs (AMD EPYC).", "phono3py and FourPhonon, phonon Boltzmann transport with three-phonon scattering and randomly sampled four-phonon processes, after a fit of force constants to given forces (8 atoms, 1,386 three-phonon q-points): 6.4 min on 16 vCPUs (AMD EPYC).", "Together these used 7.4 vCPU-hours."]}}